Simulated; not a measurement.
{"formula": "VPd6Cu", "space_group": "P4/mmm", "property": "pair of antisites", "of": {"defect": "Cu and Pd on each other's sites", "charge": 0}, "method": {"name": "r²SCAN supercell, relaxed in a fixed cell", "program": "dft", "known_error": "It wasn't checked against measurement; in our tests larger cells changed it by up to 0.52 eV, and may change it by more where the two atoms aren't neighbours or leave their sites."}, "notes": ["Two nearby atoms of unlike elements, from among Cu, Pd and V, were exchanged in an antiferromagnetic supercell of 64 atoms that repeats every 10.9 Å, and all atoms were relaxed in the fixed cell.", "An element's sites are numbered in the order in which the structure lists them.", "The remaining notes are on the crystal's structure and ground state.", "r²SCAN can give a metal moments that are too large, or that the real one lacks, and can choose the wrong order."], "caution": "Some of these results are doubtful; see the notes after them.", "structure": {"cell": {"a": 3.846, "c": 7.735}, "sites": [["V", "1a", 0, 0, 0], ["Pd", "1c", 0.5, 0.5, 0], ["Pd", "1d", 0.5, 0.5, 0.5], ["Pd", "4i", 0, 0.5, 0.2473], ["Cu", "1b", 0, 0, 0.5]], "relaxed_in": "r²SCAN", "starting_structure": "a calculated one from the Alexandria database"}, "values": {"energy_to_exchange_two_nearby_atoms_eV": 0.16}, "ground_state": {"method": "r²SCAN", "program": "dft", "energy_above_hull_meV_per_atom": 8, "magnetic_order": "antiferromagnetic"}, "notes_on_the_results": {"notes": ["Those differ slightly, which adds to the error of any difference between the runs, and can by itself fail a check.", "The cheapest pair is Cu–Pd1 (4.73 Å), whose exchange takes 0.16 eV.", "The mean distance to the atoms that were nearest to each site goes from 2.73 to 2.77 Å with Pd on Cu's site (12 Pd) and from 2.71 to 2.68 Å with Cu on Pd1's site (4 V and 8 Pd).", "It has a net moment of 0.54 μB.", "A learned potential (PET-OMat) gave DFT its first guesses, and found no other low minimum by pushing the atoms around this pair, leaving aside any in which it goes back. Also relaxed: Cu–Pd3 (2.74 Å), 0.03 eV higher; Cu–V (3.87 Å), 0.05 eV higher; Cu–Pd2 (2.72 Å), 0.06 eV higher; Pd3–V (2.71 Å), 0.22 eV higher; Pd1–V (2.72 Å), 0.27 eV higher; Pd2–V (4.73 Å), 0.27 eV higher. Part of that comparison is only on the relaxation's coarser k-points."]}, "run_times": {"this_property": ["The learned potential PET-OMat, relaxations of a supercell with an antisite pair (64 atoms, 7 defect positions): 37 s on 16 vCPUs (AMD EPYC).", "r²SCAN relaxation in a fixed cell, 8 runs (64 atoms, 16 k-points, spin-polarised): from 76 s (3 steps) to 2.4 min (4 steps) on 16 vCPUs (AMD EPYC), summing to 15 min.", "r²SCAN single point, 29 runs (spin-polarised): from 33 s (64 atoms, 16 k-points) to 12 min (64 atoms, 200 k-points) on 16 vCPUs, summing to 73 min.", "r²SCAN single point (16 atoms, 64 k-points, spin-polarised): 23 s on 4 vCPUs (AMD EPYC).", "r²SCAN relaxation in a fixed cell, with its SCF unconverged (64 atoms, 16 k-points, spin-polarised): 17 min on 16 vCPUs (AMD EPYC).", "r²SCAN relaxation in a fixed cell (64 atoms, 16 k-points, spin-polarised, 3 steps): 66 min on 32 vCPUs (AMD EPYC).", "Together these used 64 vCPU-hours.", "Its runs, timed or not, include those on the perfect crystal."]}}